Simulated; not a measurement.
{"formula": "HfAl3", "space_group": "I4/mmm", "property": "relaxed structure and ground state", "method": {"name": "PBE", "program": "VASP 6.6.1", "in_general": "The crystal is relaxed with density functional theory in VASP, a plane-wave PAW code, using PBE, a GGA functional, with spin. DFT starts from a learned potential's guess (PET-MAD or PET-OMat) where that lies near the starting structure, and from the starting structure too where the guess goes far. A few collinear magnetic orders are tried wherever a moment survives, and the relaxation keeps the starting symmetry unless such an order lowers it. All this is at 0 K, for perfectly ordered crystals, without zero-point energy, spin–orbit coupling, a Hubbard U or long-range dispersion forces. VASP gives the energies, forces and stresses, and our own optimiser moves the atoms and the cell, with the stress corrected for the finite cutoff."}, "structure": {"cell": {"a": 4.002, "c": 17.194}, "sites": [["Hf", "4e", 0, 0, 0.1195], ["Al", "4c", 0, 0.5, 0], ["Al", "4d", 0, 0.5, 0.25], ["Al", "4e", 0, 0, 0.3753]], "relaxed_in": "PBE", "starting_structure": "a calculated one from the Materials Project", "before_relaxation": {"space_group": "I4/mmm", "cell": {"a": 3.97, "c": 17.086}, "sites": [["Hf", "4e", 0, 0, 0.1194], ["Al", "4c", 0, 0.5, 0], ["Al", "4d", 0, 0.5, 0.25], ["Al", "4e", 0, 0, 0.3751]]}}, "values": {"volume_Å3_per_atom": 17.21, "density_g_per_cm3": 6.26, "formation_energy_eV_per_atom": -0.397, "band_gap_eV": 0.0, "magnetic_order": "none"}, "notes_on_the_results": {"notes": ["Relaxed HfAl₃: space group I4/mmm, 8 atoms in the primitive cell, 17.21 Å³ per atom, 6.26 g/cm³", "Neighbours: Hf has 12 Al (4 at 2.83, 4 at 2.87 and 4 at 3.01 Å) [cuboctahedron]. Al1 has 8 Al (4 at 2.83 and 4 at 2.93 Å) and 4 Hf at 2.87 Å [cuboctahedron]. Al2 has 8 Al (4 at 2.83 and 4 at 2.94 Å) and 4 Hf at 3.01 Å [cuboctahedron]. Al3 has 4 Hf at 2.83 Å and 8 Al (4 at 2.93 and 4 at 2.94 Å) [cuboctahedron].", "Formation energy: −0.397 eV per atom, from hcp Hf (space group P6_3/mmc) and fcc Al (space group Fm-3m).", "Magnetism: no moments survive from a start with parallel spins.", "Band gap (PBE): none, so it is a metal. The density of states at the Fermi level, averaged over about 0.1 eV, is 0.27 per eV per atom."]}, "run_times": {"this_calculation": ["The learned potential PET-MAD, first guess at the structure, which DFT may not use (8 atoms): 7 s on 4 vCPUs (AMD EPYC).", "VASP, PBE single point, 2 runs (8 atoms): 17 s (75 k-points, spin-polarised, light settings) and 18 s (400 k-points) on 16 vCPUs.", "The learned potential PET-OMat, finite-difference Hessian to precondition DFT's relaxation, 2 runs (8 atoms): 10 to 11 s each on 4 vCPUs (AMD EPYC).", "VASP, PBE relaxation, 2 runs (8 atoms): 43 s (400 k-points, 2 steps) and 52 s (144 k-points, 3 steps) on 16 vCPUs (AMD EPYC).", "VASP, PBE single point with band energies (8 atoms, 400 k-points, bands at 87 k-points): 39 s on 16 vCPUs (Intel Xeon).", "Together these used 47 vCPU-minutes."]}}